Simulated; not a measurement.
{"formula": "BaSrCaWO6", "space_group": "P-1", "property": "Seebeck coefficient against doping and temperature", "of": {"carriers": "holes"}, "method": {"name": "Boltzmann equation at a constant relaxation time, on r²SCAN's bands with spin–orbit coupling", "program": "The DFT code and BoltzTraP2 26.3.1", "known_error": "In our only tests with gaps over 1 eV in r²SCAN, on three oxides and TiCoSb, whose gaps reach 2.2 eV, it fell short of all 14 measured coefficients, typically by a third. Our checks add no k-points between the lines that a note describes, so a value can occasionally be off by several times what they show, above all where many bands cross near an edge, as in a supercell."}, "notes": ["Each mass is that of one parabolic band with as many holes and the same conductivity or Seebeck coefficient.", "The values without an axis are for grains of all orientations side by side. In so low a symmetry the axes are the conductivity's principal ones, which are found anew at each doping and temperature.", "While one sign of carrier conducts, the coefficient depends on how the relaxation time changes with energy, and not on its length. The second set of values has scattering in proportion to the density of states, which in doped crystals missed measurements by more, nearly always falling short, and sometimes had the wrong sign.", "Doping only moves the Fermi level in the static crystal's bands, which is crude at 10²¹ per cm³. Phonon drag and polarons are left out, and whether the crystal can be so doped or so heated isn't calculated.", "The remaining notes are on the crystal's structure and ground state.", "In a wide-gap oxide of Ti, V, Nb, Ta, Mo or W, the gap in r²SCAN is typically 0 to 15% below the measured edge of absorption, by our tests."], "caution": "Some of these results are doubtful; see the notes after them.", "structure": {"cell": {"a": 5.884, "b": 5.885, "c": 8.31, "alpha": 90.38, "beta": 90.29, "gamma": 89.8}, "sites": [["Ba", "2i", 0.004, 0.5146, 0.7498], ["Sr", "2i", 0.498, 0.0227, 0.7505], ["Ca", "1a", 0, 0, 0], ["Ca", "1h", 0.5, 0.5, 0.5], ["W", "1b", 0, 0, 0.5], ["W", "1e", 0.5, 0.5, 0], ["O", "2i", 0.0675, -0.0166, 0.2731], ["O", "2i", 0.2053, 0.2516, 0.5217], ["O", "2i", 0.2432, 0.3003, 0.985], ["O", "2i", 0.2518, 0.7982, 0.5439], ["O", "2i", 0.3077, 0.7606, 0.9581], ["O", "2i", 0.4515, 0.5401, 0.2274]], "relaxed_in": "r²SCAN", "starting_structure": "a calculated one from the Materials Project"}, "values": {"net_doping_per_cm3": [1e+18, 1e+19, 1e+20, 1e+21], "seebeck_coefficient_microvolt_per_K": {"300 K": [814, 616, 418, 220], "600 K": [868, 669, 471, 272], "900 K": [903, 704, 506, 308]}, "seebeck_coefficient_with_scattering_by_density_of_states_microvolt_per_K": {"300 K": [788, 589, 392, 199], "600 K": [868, 669, 471, 275], "900 K": [910, 712, 513, 316]}, "seebeck_coefficient_by_axis_microvolt_per_K": {"best conducting": {"300 K": [804, 605, 407, 210], "600 K": [853, 655, 456, 257], "900 K": [886, 688, 489, 291]}, "second": {"300 K": [804, 605, 407, 210], "600 K": [860, 661, 463, 265], "900 K": [901, 702, 504, 308]}, "third": {"300 K": [866, 668, 469, 266], "600 K": [903, 704, 506, 306], "900 K": [928, 730, 531, 330]}}, "conductivity_over_relaxation_time_1e18_per_ohm_m_s": {"300 K": [0.0037, 0.037, 0.37, 3.5], "600 K": [0.0027, 0.027, 0.27, 2.6], "900 K": [0.0022, 0.022, 0.22, 2.2]}, "conductivity_over_relaxation_time_by_axis_1e18_per_ohm_m_s": {"best conducting": {"300 K": [0.0052, 0.052, 0.52, 4.9], "600 K": [0.0034, 0.034, 0.34, 3.3], "900 K": [0.0027, 0.027, 0.27, 2.6]}, "second": {"300 K": [0.004, 0.04, 0.39, 3.7], "600 K": [0.0027, 0.027, 0.27, 2.5], "900 K": [0.0022, 0.022, 0.22, 2.1]}, "third": {"300 K": [0.0019, 0.019, 0.2, 2.0], "600 K": [0.002, 0.02, 0.2, 2.0], "900 K": [0.0019, 0.019, 0.19, 1.9]}}, "fermi_level_below_the_valence_band_top_eV": {"300 K": [-0.19, -0.13, -0.07, -0.01], "600 K": [-0.43, -0.31, -0.19, -0.07], "900 K": [-0.68, -0.5, -0.32, -0.14]}, "conductivity_mass_in_electron_masses": {"300 K": [7.6, 7.6, 7.6, 8.0], "600 K": [10, 10, 10, 11], "900 K": [13, 13, 13, 13]}, "seebeck_mass_in_electron_masses": {"300 K": [12, 12, 12, 11], "600 K": [9.1, 9.0, 9.0, 8.8], "900 K": [7.9, 7.9, 7.9, 7.8]}, "highest_power_factor_over_relaxation_time_1e10_W_per_m_K2_s": {"300 K": 17, "600 K": 19, "900 K": 21}, "doping_at_that_power_factor_per_cm3": {"300 K": 1e+21, "600 K": 1e+21, "900 K": 1e+21}, "seebeck_coefficient_at_that_power_factor_microvolt_per_K": {"300 K": 220, "600 K": 272, "900 K": 308}, "gap_of_these_bands_eV": 3.46}, "ground_state": {"method": "r²SCAN", "program": "dft", "energy_above_hull_meV_per_atom": 14, "magnetic_order": "none"}, "notes_on_the_results": {"notes": ["The holes are so heavy that they may hop rather than move in bands, which the calculation assumes.", "The bands have a gap of 3.46 eV, against a gap of 3.49 eV without spin–orbit coupling.", "Within 0.3 eV of their top, the valence bands have maxima at the zone-boundary point k = (0.5, 0.5, 0) (one valley), at the zone-boundary point k = (0.5, 0.5, 0) (one valley, 0.02 eV lower), at the zone-boundary point k = (0, 0, 0.5) (one valley, 0.04 eV lower), at a point near k = (0.15, 0.05, −0.23) (2 valleys, 0.08 eV lower) and further off at other points. Here k is in the reciprocal axes of the conventional cell. Valleys with a barrier of under 15 meV between them count as one. Where two bands cross, the interpolation can make the crossing look like a valley.", "The sums count the calculated bands' states within 1.2 eV of the band edges, with BoltzTraP2's limit on the Fermi function's argument (fd._FD_XMAX) set to 60. For the second set, our script finds the mean squared velocity at each energy in bins of 0.005 meV, on up to eight randomly shifted k-meshes.", "BoltzTraP2 interpolated the bands from 1,041 k-points that symmetry leaves distinct, and misses further points near the edges by about 1 meV. The crystal's lattice planes lie up to 8.3 Å apart, so each k-point near a band edge was put on a line of 12 across the zone, at right angles to those planes. As a check, the sums were repeated with lines of half as many, and with a Fourier series that is smoother from one line to the next, each time with other random shifts. That changes the given tables of Seebeck coefficients and conductivities by 4% or less, with a coefficient's size taken as at least 86 μV/K and at most 500.", "The highest power factor is sought among the dopings of 10¹⁷ to 10²¹ per cm³ that give the coefficient the carriers' own sign, and leave the Fermi level within 0.5 eV of the gap. At 300, 600 and 900 K it is still rising at one of those limits."]}, "run_times": {"this_property": ["r²SCAN+SOC single point with band energies, 3 runs (20 atoms, 36 k-points): from 58 s (bands at 76 k-points) to 2.7 min (bands at 142 k-points) on 16 vCPUs (Intel Xeon), summing to 5.6 min.", "r²SCAN+SOC single point with band energies, 3 runs (20 atoms, 36 k-points, bands at 238 k-points): 3.2 to 5.8 min each on 16 vCPUs (Intel Xeon), summing to 14 min.", "BoltzTraP2, band interpolation and Boltzmann transport, 3 runs (20 atoms, 23 bands): from 21 s (522 irreducible k-points) to 24 s (1,041 irreducible k-points) on 4 vCPUs (AMD EPYC), summing to 68 s.", "BoltzTraP2, band interpolation and search for valleys (20 atoms, 23 bands, 333 irreducible k-points): 4 s on 4 vCPUs (Intel Xeon).", "Together these used 5.3 vCPU-hours."]}}